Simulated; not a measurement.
{"material": "amorphous Sb₁₅Te₈₅", "family": "selector and phase-change alloys", "design": {"base": "Te", "second": "Sb", "second_percent": 15, "third": null, "third_percent": 0, "fourth": null, "fourth_percent": 0}, "nominal_atomic_percent": {"Sb": 15.0, "Te": 85.0}, "method": "One cell of this glass. A learned potential (a NEP) made a melt of about 100 atoms at 1400 K. The DFT code then cooled it on r²SCAN+rVV10's own forces, from 1200 to 300 K at 14 K/ps under 0.3 GPa, at Γ, with large-core PAW datasets, a cutoff of 300 eV, a smearing of 0.15 eV, steps of 12 fs and a loose convergence of the electrons. It then relaxed the atoms and the volume at 0 K, with its usual datasets. One cell's values scatter about the glass's. The load was chosen to bring six trial glasses near their measured densities when a learned potential cooled them. So fast a quench leaves more disorder than a real glass has, and the composition may really crystallise or unmix. The DFT code calculated the cells in r²SCAN+rVV10 at Γ, without spin. A cell counts as relaxed if no force is over 0.15 eV/Å. A learned potential proposes how the ions follow a strain or a field, and directions in which it slides are pinned. That can leave one cell's modulus a fifth too high. The moduli are Voigt's averages, an upper bound. Neighbours are counted within 0.4 Å of the sum of their covalent radii but not across four-membered rings, and their means are over the atoms. The mean bond length averages each kind of bond's median. The formation energy is from the elements' crystals, in the same build and at the same cutoff but on their own k-meshes, with no correction. The electrons' responses are plain r²SCAN's. ε∞ and the Born charges are by perturbation theory, on a shifted 2×2×2 mesh. The spectrum is the DFT code's, of independent electrons on a 2×2×2 mesh, with the empty bands raised by HSE06's shift. Tauc's line is fitted where α is 100,000 to 400,000 per cm. The index is at 1550 nm, from that spectrum alone. The index leaves out the defects' absorption, below the Tauc gap or under 0.25 eV in r²SCAN. From that cut up to the foot of the range of Tauc's fit, or to 0.2 eV above the cut if that is higher, ε₂ is capped by a curve of Tauc's form, (1 − cut/E)², which is scaled to meet the spectrum there, so that ε₂ falls to zero with no step. That shape is a choice. The cut, and the share of ε₂ that the cap keeps, are the whole glass's. A nearly gapless cell's index can be a fifth from the others'. The gap between a cell's HSE06 levels is left out where its gap at Γ in r²SCAN+rVV10 is under 0.25 eV, as such a cell may have a lower state with spin.", "check_against_measurements": "None of these values has been checked against measurements.", "atoms_in_the_cell": {"Sb": 16, "Te": 88}, "density_g_per_cm3": 5.725, "youngs_modulus_gpa": null, "mean_coordination": 2.327, "mean_bond_length_angstrom": 2.834, "formation_energy_ev_per_atom": 0.08, "refractive_index": 4.775, "tauc_gap_ev": 0.677, "bulk_modulus_gpa": null, "shear_modulus_gpa": null, "hse06_gap_between_levels_at_gamma_ev": null, "failures": ["It gave no response to a field. Its gap in r²SCAN is under 0.25 eV, at Γ or on a 2×2×2 mesh, which is too narrow for a response to a field."], "structure_relaxed_by_dft": {"cubic_cell_side_angstrom": 15.635, "positions_angstrom": {"Sb": [[12.663, 8.164, 1.491], [3.64, 10.671, 10.865], [14.051, 0.164, 8.162], [1.843, 2.224, 14.215], [6.587, 0.348, 4.094], [13.047, 3.664, 6.146], [3.322, 3.67, 9.077], [4.069, 6.453, 8.117], [11.9, 14.628, 14.094], [5.639, 6.679, 0.828], [14.12, 7.125, 10.47], [11.674, 5.171, 13.879], [10.564, 0.961, 10.887], [6.002, 13.425, 9.038], [10.239, 11.794, 7.113], [14.39, 8.149, 6.141]], "Te": [[5.43, 11.185, 15.626], [6.915, 9.486, 8.632], [3.816, 8.021, 2.529], [9.778, 5.16, 5.356], [14.863, 5.447, 15.345], [10.633, 2.329, 2.235], [3.611, 12.157, 8.405], [6.7, 11.299, 10.792], [12.744, 3.0, 9.28], [2.278, 4.682, 2.527], [10.768, 10.212, 15.374], [10.232, 15.067, 8.524], [8.118, 0.993, 7.567], [1.52, 8.803, 6.032], [14.662, 13.291, 1.569], [13.496, 13.305, 6.834], [7.759, 5.332, 13.816], [7.119, 1.976, 9.936], [12.871, 15.078, 11.474], [4.37, 1.226, 10.468], [10.431, 2.327, 5.127], [10.735, 11.588, 10.337], [3.054, 2.746, 6.431], [10.352, 8.955, 11.037], [8.484, 8.009, 5.666], [8.374, 8.354, 2.875], [4.282, 5.76, 12.395], [14.177, 4.525, 12.738], [5.12, 8.759, 14.222], [15.379, 5.187, 7.516], [0.658, 3.146, 9.842], [1.981, 11.183, 2.695], [12.657, 8.441, 12.534], [4.799, 2.192, 2.888], [1.955, 5.268, 5.829], [12.004, 14.876, 4.926], [5.374, 9.433, 4.318], [10.301, 6.429, 2.252], [1.405, 1.043, 11.654], [3.312, 5.344, 15.557], [4.947, 15.356, 6.359], [2.516, 14.796, 5.075], [0.863, 9.985, 12.033], [13.223, 15.62, 2.069], [7.713, 8.88, 12.96], [7.412, 11.546, 6.778], [2.08, 15.626, 2.278], [9.044, 12.34, 0.373], [11.885, 5.663, 9.337], [14.231, 10.573, 4.641], [5.934, 13.799, 2.464], [9.172, 7.876, 15.159], [4.155, 0.707, 14.666], [8.724, 5.021, 7.918], [7.692, 2.997, 15.369], [15.488, 12.198, 8.943], [1.973, 8.19, 8.81], [0.985, 14.752, 8.728], [13.756, 1.247, 15.062], [14.76, 12.185, 11.664], [10.008, 15.23, 1.478], [4.035, 12.08, 4.375], [2.923, 12.972, 12.357], [11.941, 10.317, 3.153], [5.882, 2.369, 13.332], [10.826, 8.984, 6.706], [11.079, 2.452, 14.618], [1.861, 6.887, 11.696], [15.249, 9.63, 0.902], [9.756, 13.238, 4.653], [9.753, 5.169, 11.749], [5.292, 14.273, 11.866], [13.714, 9.343, 8.656], [0.665, 2.448, 2.522], [6.265, 3.917, 7.061], [7.392, 15.33, 0.506], [14.738, 1.426, 5.76], [13.393, 4.308, 3.209], [9.723, 12.582, 13.051], [5.602, 5.736, 5.06], [13.462, 12.365, 14.858], [14.737, 6.697, 2.855], [0.834, 15.419, 15.126], [6.595, 4.306, 2.859], [0.28, 7.981, 14.415], [8.574, 15.011, 12.34], [2.843, 12.022, 0.162], [5.834, 6.8, 10.312]]}}, "notes_on_the_results": {"why_null": "Values of hse06_gap_between_levels_at_gamma_ev that aren't known to be sound are left out. Values of youngs_modulus_gpa, bulk_modulus_gpa and shear_modulus_gpa that aren't known to be sound are left out."}, "run_times": ["melt and quench on a learned NEP in LAMMPS, and an anneal on PET-MAD-S 1.6, of which only 4 hot melts are used here, 6 runs (97 to 104 atoms): 922 to 1,337 s each on 4 vCPUs (AMD EPYC).", "r²SCAN+rVV10 dynamics in the DFT code, for one of a quench's four stages, 16 runs (97 to 104 atoms): 2,025 to 8,297 s each on 16 vCPUs (AMD EPYC, Intel Xeon).", "r²SCAN+rVV10 relaxation, 4 runs (97 to 104 atoms): 133 to 480 s each on 8 vCPUs (AMD EPYC, Intel Xeon).", "r²SCAN+rVV10 elastic constants in the DFT code, with the ions' moves proposed by the learned potential PET-MAD-S 1.6, 4 runs (97 to 104 atoms): 183 to 618 s each on 16 vCPUs (AMD EPYC, Intel Xeon).", "r²SCAN optical spectrum and HSE06 levels in the DFT code, 4 runs (97 to 104 atoms): 208 to 455 s each on 16 vCPUs (Intel Xeon).", "r²SCAN response to a field in the DFT code, 3 runs (97 to 104 atoms): 420 to 1,910 s each on 16 vCPUs (AMD EPYC, Intel Xeon).", "r²SCAN+rVV10 force constants in the DFT code, along moves proposed by the learned potential PET-MAD-S 1.6, 3 runs (97 to 104 atoms): 126 to 205 s each on 16 vCPUs (AMD EPYC, Intel Xeon)."]}